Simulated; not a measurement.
{"formula": "CuCrGeS4", "space_group": "Imma", "property": "magnetic ordering temperature, exchange couplings and magnons", "method": {"name": "r²SCAN fit to collinear orders' energies, with a classical Monte Carlo", "program": "The DFT code and UppASD 6.0.2", "known_error": "On insulators in our tests, it came within a quarter of the measured ordering temperature for 8 of 17, and was mostly too high."}, "notes": ["The couplings are from the energies of collinear orders, with the relaxed crystal held. 14 runs were made, in cells of up to 28 atoms. The k-meshes have 32 to 64 points.", "The magnons are from linear spin-wave theory without anisotropy.", "The Curie–Weiss temperature is much rougher than an ordering temperature, and can have the wrong sign where couplings compete.", "A coupling's neighbours are the number of such pairs that an atom of its first site has, on average.", "With the same couplings, quantum spins S would have mean-field and Curie–Weiss temperatures (S + 1)/S times as large as these classical ones.", "For Cr, Mn, Fe and Ni, r²SCAN's couplings are about 1.2 to 2.2 times too strong (judging by Alaei et al., arXiv:2504.15764). Classical spins order too low, which partly hides that in the temperature.", "The remaining notes are on the crystal's structure and ground state.", "r²SCAN can choose the wrong magnetic order, or give one to a crystal that really has none."], "caution": "The crystal's structure or ground state is in some doubt; see the notes after the results.", "values": {"neel_temperature_K": 96, "mean_field_temperature_K": 142, "curie_weiss_temperature_K": -57, "model_keeps_the_order": true, "magnon_bandwidth_meV": 38, "fastest_magnon_speed_km_per_s": 13, "slowest_magnon_speed_km_per_s": 4.1, "mean_spins_with_what_they_induce_μB": {"Cr": 3.0}, "chief_couplings": [{"pair": "Cr–Cr", "distance_Å": 3.51, "neighbours": 2, "spins": "parallel", "J_meV": 7.66}, {"pair": "Cr–Cr", "distance_Å": 6.07, "neighbours": 4, "spins": "opposed", "J_meV": -5.54}, {"pair": "Cr–Cr", "distance_Å": 7.01, "neighbours": 2, "spins": "parallel", "J_meV": -1.7}, {"pair": "Cr–Cr", "distance_Å": 7.01, "neighbours": 4, "spins": "opposed", "J_meV": -0.86}, {"pair": "Cr–Cr", "distance_Å": 7.06, "neighbours": 2, "spins": "parallel", "J_meV": -0.46}]}, "structure": {"cell": {"a": 7.017, "b": 7.063, "c": 9.866}, "sites": [["Cu", "4e", 0, 0.25, 0.6314], ["Cr", "4c", 0.25, 0.25, 0.25], ["Ge", "4a", 0, 0, 0], ["S", "8h", 0, 0.0179, 0.2426], ["S", "8i", 0.2396, 0.25, 0.0072]], "relaxed_in": "r²SCAN", "starting_structure": "a calculated one from the Alexandria database"}, "ground_state": {"method": "r²SCAN", "program": "dft", "energy_above_hull_meV_per_atom": 0, "magnetic_order": "antiferromagnetic"}, "notes_on_the_results": {"notes": ["They are fitted to E = −Σ J e·e over pairs of unit vectors, so a positive J favours parallel spins. There are 6 couplings, out to 7.1 Å, which take in those of longer bonds. Of the couplings, 1 is too small to tell from none, and taken as none. The fit misses the energies by 0.27 meV per spin, where those energies span 38 meV per spin.", "All of one atom's couplings add up to: Cr +36.6 meV. In such a sum each counts as positive where it favours this order. In the model, parallel spins lie 26 meV per spin above this order, with the structure held.", "In the model this order is stable against every small turn, so no spiral, canting or other order lies lower.", "The remaining notes are on the crystal's structure and ground state.", "Without a U, the gap in r²SCAN of a compound with moments on an open d shell can be several times too narrow."]}, "run_times": {"this_property": ["r²SCAN single point, 12 runs (28 atoms, spin-polarised): from 11 s to 33 s (both of those: 32 k-points) on 16 vCPUs (AMD EPYC), summing to 3.6 min.", "r²SCAN single point, 2 runs (14 atoms, 4×4×4 k-mesh, spin-polarised): 22 to 24 s each on 4 vCPUs (AMD EPYC).", "UppASD, classical Heisenberg Monte Carlo temperature scan with the model's ground state and spin waves (4 spins and 28 couplings per cell, supercells of some thousands of spins): 25 s on 16 vCPUs (AMD EPYC).", "Together these used 67 vCPU-minutes."]}}